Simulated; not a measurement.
{"formula": "SnTe3O8", "space_group": "Ia-3", "property": "point defect", "of": {"defect": "Al on Sn's site"}, "method": {"name": "r²SCAN supercell at one k-point, searched from several starting structures in PBEsol, relaxed in VASP, given its energies by single points in our DFT code, corrected for its size, and set against HSE06's band edges", "program": "VASP 6.6.1 for the supercells' structures, with our DFT code for their energies, our DFT code for the band edges and the permittivity, and pydefect 0.10.1 for the correction", "known_error": "Twenty-four acceptors' levels were 0.26 eV from measured ones on average, and mostly too deep, and localised holes were up to 0.8 eV too deep; formation energies were 0.5 eV off for Schottky and Frenkel pairs, nearly all in halides, and a like calculation of neutral oxygen vacancies was 0.8 eV off. All those tests but the oxygen vacancies' had VASP's energies for the supercells, and not our DFT code's. The cells weren't relaxed again in our DFT code, which would usually change the energies only slightly. A capture's relaxation and emission peak are more sensitive to that."}, "notes": ["Charges from +1 to −1 were calculated, in a supercell of 48 atoms whose images lie 9.7 Å apart. There, at one mean-value k-point, away from Γ, VASP relaxed eight defect structures with PBEsol, and then, with r²SCAN, the best at each charge that the defect held. A relaxation stops, often at its first step in the second functional, once it is predicted to gain under 4 meV more in the first or 8 meV in the second, and that gain is counted. One that runs out of steps may have up to 50 meV left. The size correction (after Kumagai and Oba) uses a static permittivity of 64.", "The remaining notes are on the crystal's structure and ground state.", "The gap in r²SCAN is typically 20 to 30% too narrow, by our tests."], "caution": "Some of these results are doubtful; see the notes after them.", "values": {"host_band_gap_eV": 4.65, "stable_charges": [0, -1], "further_charges_may_be_stable": true, "transition_levels": [{"charges": "0/-1", "above_valence_band_eV": 0.98, "below_conduction_band_eV": 3.67, "kind": "hole localised at the defect"}], "formation_energy_with_fermi_level_at_valence_band_top_eV": {"0": 1.91, "-1": 2.9}, "formation_energy_with_fermi_level_in_mid_gap_eV": 0.57, "growth_for_these_energies": {"favours_the_defect": "most", "chemical_potentials_from_elements_at_0_K_eV": {"Al": -5.98, "Sn": -2.64}, "in_equilibrium_with": ["solid TeO₂ from our own calculations", "solid Al₂TeO₆ (structure by analogy)"]}, "unpaired_electrons": {"0": 1, "-1": 0}, "capture_of_a_carrier": {"charge_before": 0, "captures": "electron", "zero_phonon_line_eV": 3.67, "relaxation_energy_eV": 1.19, "mean_phonon_energy_meV": 56, "huang_rhys_factor": 21.2, "classical_barrier_to_nonradiative_capture_eV": 1.29, "emission_peak_if_radiative_eV": 2.48, "emission_width_at_300_K_eV": 0.68}}, "structure": {"cell": {"a": 11.256}, "sites": [["Sn", "8a", 0, 0, 0], ["Te", "24d", 0.2024, 0, 0.25], ["O", "16c", 0.1662, 0.1662, 0.1662], ["O", "48e", 0.0674, 0.1391, 0.5966]], "relaxed_in": "r²SCAN", "starting_structure": "a measured one from the Crystallography Open Database"}, "ground_state": {"method": "r²SCAN", "program": "our DFT code", "energy_above_hull_meV_per_atom": 0, "magnetic_order": "none"}, "notes_on_the_results": {"notes": ["Aligned by the mean electrostatic potential, HSE06's valence-band top lies 0.57 eV below r²SCAN's, and its conduction-band bottom 0.26 eV above r²SCAN's, whose gap is 3.82 eV with the supercell's settings. These values leave out spin–orbit coupling, which narrows the ground state's gap by 0.05 eV. Unless it is said below, a deep level stays put while those edges move, so its depth changes by that edge's shift.", "The formation energies and levels are from single points in our DFT code with r²SCAN, at the same k-point, on the structures that VASP relaxed: the perfect cell's and the defect's at charges of +1, 0 and −1, and also as the trapped hole distorts it. The elements' energies are our DFT code's too, as the chemical potentials are. The structures, the spins, the orbitals that decide which states count and the relaxation that follows a capture are VASP's. So are r²SCAN's own gap and band edges above, and the energy by which the perfect crystal traps a carrier, which therefore compares only roughly with the energies here.", "At the level (0/−1) the hole is localised on a pair of O that were 2.78 Å apart. Its energy is taken from the orbital that it empties, in the distorted cell with that orbital filled, since r²SCAN would spread it out, and moves with the valence-band top from r²SCAN to HSE06. It isn't known whether the defect can turn positive, since no starting structure put a second hole into the first one's distortion.", "At a charge of −1, it has 6 O at 1.92 Å, where Sn had 6 O at 2.05 Å. At a charge of 0 the defect has the localised hole. It is shared by two O, which close from 2.78 to 2.39 Å and hold 57% and 26% of its orbital. Another bond of 2.17 Å, between one O and one Te, lengthens by 0.28 Å.", "At a charge of 0 the defect can capture an electron from the conduction-band bottom, which frees 3.67 eV. The atoms then move, by 3.9 amu^½ Å in mass-weighted distance, and give 1.19 eV to phonons, so the emission peaks at 2.48 eV. Of that relaxation, 0.37 eV is the correction for the cell's size, mostly for the ions' polarisation beyond it. The motion and its forces are only those within the cell. By the forces that set off that motion, the phonons' mean energy is 56 meV, and so the Huang–Rhys factor is 21. That makes the band 0.61 eV wide at half its height in the cold, and 0.68 eV at 300 K. The two states' parabolas cross 1.3 eV up, which is the classical barrier to capture without light. Any error in HSE06's gap passes into these energies. Stiff modes rule the phonons' mean energy, so the Huang–Rhys factor is a lower bound. The electron is taken from its band's edge, though by this method it first traps itself in this crystal, by 0.46 eV, which would lower the zero-phonon line by as much. In our tests in GaN, this method's emission peaks were 0.15 to 0.9 eV too low.", "These further numbers aren't settled. A state at a charge of +1 isn't counted, since this method can't put a further, loosely held hole on the same footing as the trapped first one. If it is counted, then by r²SCAN's own states, at +1, 0 and −1, without the trapped one, (+1/0) lies 0.11 eV above the valence-band top. A carrier in a wide orbital is counted from its band edge there, and moves with it from r²SCAN to HSE06. The energy of so spread a hole depends on the cell. At its one k-point, the perfect crystal's highest filled level lies 0.01 eV below the valence-band top.", "By this method a hole also traps itself in the perfect crystal, by 0.71 eV, so no more than the rest of its depth binds it to the defect.", "O₂ is taken as no richer than at 1000 K and 1 bar, and all else is at 0 K. With the Fermi level less than 1.75 eV below the conduction-band bottom its energy is below zero, so it would form until it had pushed the Fermi level back.", "Only the nearest neighbours are listed, so longer bonds may be left out. HSE06 often makes so wide a gap too narrow, by a few tenths of an eV or, in the widest, by over 2 eV, so levels may lie further from one edge or both than is given, and one just inside the true gap may be missed. The edges' error also passes into the formation energies of charged states, and of those with a shallow or localised carrier."]}, "run_times": {"this_property": ["Our DFT code, r²SCAN single point (48 atoms, 3×3×3 k-mesh): 22 s on 4 vCPUs (Intel Xeon).", "Our DFT code, HSE06 single point (48 atoms, 2×2×2 k-mesh): 2.0 min on 16 vCPUs (Intel Xeon).", "Our DFT code, r²SCAN single point with band energies (48 atoms, 3×3×3 k-mesh, bands at 4 k-points): 21 s on 16 vCPUs (AMD EPYC).", "Our DFT code, r²SCAN DFPT Γ-point phonons, permittivity and Born charges with their ground state (48 atoms, 3×3×3 k-mesh, further k-points of its own for the field's response): 3.2 min on 16 vCPUs (AMD EPYC).", "pydefect, finite-size charge corrections, 15 runs: 2 to 4 s each on 4 vCPUs, summing to 46 s.", "Our DFT code, r²SCAN single point, 5 runs (48 atoms, 1 k-point): from 21 s (charged cell) to 2.1 min (spin-polarised) on 4 vCPUs (Intel Xeon), summing to 5.7 min.", "Our DFT code, r²SCAN single point with band energies (48 atoms, 3×3×3 k-mesh, bands at 11 k-points): 74 s on 4 vCPUs (Intel Xeon).", "Its runs, timed or not, include those on the perfect crystal, and any on an element, but not those behind its hull of competing phases."]}}